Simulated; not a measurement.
{"formula": "BaCoOS", "space_group": "Cmcm", "property": "vacancy", "of": {"defect": "Co vacancy", "charge": 0}, "method": {"name": "r²SCAN supercell, relaxed in a fixed cell", "program": "dft", "known_error": "In 25 pure metals the vacancy's energy was 0.3 eV from the measured one on average and up to 1.1 eV off, and five vacancies other than O's in compounds with a gap were 0.2 to 1.1 eV too low; no alloy or metallic compound was checked, and of magnetic compounds only two oxides, whose O vacancies were 0.3 and 0.9 eV too high."}, "notes": ["It is in an antiferromagnetic supercell of 64 atoms that repeats every 10.6 Å.", "Only the neutral defect was calculated, though in a crystal with a gap a charged one may cost less.", "The remaining notes are on the crystal's structure and ground state.", "r²SCAN can choose the wrong magnetic order, or give one to a crystal that really has none.", "r²SCAN puts the magnetic metals Cr, Fe and Co too low in energy beside many of their compounds, so this crystal's energy above the hull may be too high."], "caution": "Some of these results are doubtful; see the notes after them.", "structure": {"cell": {"a": 3.961, "b": 12.708, "c": 6.089}, "sites": [["Ba", "4c", 0, 0.386, 0.25], ["Co", "4c", 0, 0.0939, 0.25], ["O", "4a", 0, 0, 0], ["S", "4c", 0, 0.6874, 0.25]], "relaxed_in": "r²SCAN", "starting_structure": "a calculated one from the Materials Project"}, "values": {"formation_energy_with_its_atom_put_in_its_element_eV": 1.45, "the_same_with_no_atom_moved_eV": 2.6, "element_as": "ferromagnetic fcc Co (space group Fm-3m, lower in r²SCAN than its usual form)", "change_of_net_moment_muB": 5.0}, "ground_state": {"method": "r²SCAN", "program": "dft", "energy_above_hull_meV_per_atom": 15, "magnetic_order": "antiferromagnetic"}, "notes_on_the_results": {"notes": ["Relaxing moves the nearest atoms: 2 O by 0.22 Å outwards; 2 S by 0.10 Å outwards.", "The crystal's gap in r²SCAN is 1.30 eV, and the vacancy leaves 2.0 empty states in it, about 0.8 eV above the valence band, and 2.0 empty states about 0.2 eV above the valence band. Further empty levels lie down to about 0.2 eV under the conduction band.", "Many real oxides, nitrides and halides trap a hole on one or two anions beside a cation's vacancy, and a functional without exact exchange tends to spread it. So such a vacancy's empty levels may lie much deeper in the gap, and nothing here shows that it is a shallow acceptor.", "A learned potential (PET-OMat) gave DFT its first guess, and found no other low minimum by pushing the atoms around this vacancy. Three further starting structures for DFT had a new bond between two of the vacancy's anions. Those gave no clearly lower form. Also relaxed: the same site from a starting structure with bonded anions, 1.78 eV higher (its largest move is O's 1.51 Å and its shortest new contact is O–S at 1.66 Å).", "The crystal lies above a mixture that has elemental Co, so Co's chemical potential in it may be above the element's, which would raise the energy by as much.", "The remaining notes are on the crystal's structure and ground state.", "Without a U, the gap in r²SCAN of a compound with moments on an open d shell can be several times too narrow."]}, "run_times": {"this_property": ["The learned potential PET-OMat, relaxations of a supercell with a vacancy (63 atoms, 1 defect position): 68 s on 16 vCPUs (AMD EPYC).", "r²SCAN relaxation in a fixed cell, 5 runs (9 k-points, spin-polarised): from 80 s (64 atoms, 5 steps) to 6.5 min (63 atoms, 20 steps) on 16 vCPUs (AMD EPYC), summing to 14 min.", "r²SCAN single point, 6 runs (spin-polarised): from 9 s (16 atoms, 64 k-points) to 53 s (63 atoms, 9 k-points) on 16 vCPUs (AMD EPYC), summing to 3.8 min.", "r²SCAN single point (16 atoms, 36 k-points, spin-polarised): 20 s on 4 vCPUs (AMD EPYC).", "Together these used 5.1 vCPU-hours.", "Its runs, timed or not, include those on the perfect crystal, but not any shared ones behind its element's energy."]}}